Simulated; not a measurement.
{"subject": "diamond with Ge on 0.781% of the C sites (1.4×10²¹ cm⁻³)", "series": ["Dopants on 0.781% of the C sites of diamond (1.4×10²¹ cm⁻³)", "Ge in diamond"], "host": {"name": "diamond", "space_group": "Fd-3m", "conventional_vectors_ang": {"a": [3.56, 0.0, 0.0], "b": [0.0, 3.56, 0.0], "c": [0.0, 0.0, 3.56]}, "about": "Its lattice was relaxed beforehand in our DFT code, with r²SCAN.", "conduction_edge_at": "0.73 of the way from Γ to X", "valence_edge_at": "Γ"}, "cell": {"about": "One neutral dopant in a periodic cell with the undoped lattice, so the dopants form an ordered array, all of them substitutional, with no pairs, clusters or compensating defects. It doesn't show whether so much can be dissolved, or how much of it would be active in a real sample. In particular, one neutral dopant can't form a negative DX centre by taking another's electron.", "formula": "C127Ge", "nearest_dopants_apart_ang": 10.1, "vectors_ang": [[0.0, 7.119, 7.119], [7.119, 0.0, 7.119], [7.119, 7.119, 0.0]]}, "structure": {"method": "r²SCAN in VASP 6.6.1 (our patched build), on a k-mesh of 3×3×3, through Γ, with our own optimiser. PBEsol first relaxed 6 starts with no symmetry in a cell of 64 atoms: the dopant on its site, with its neighbours moved out or in, with a bond broken in either of two ways, and shaken. r²SCAN then relaxed the lowest few there, each with the symmetry that it nearly had, and the best once more with no symmetry and a bond stretched. The lowest, and up to three others that might be lower at this concentration, were then relaxed in this cell. A form with less symmetry is taken only if it's lower by about 0.03 eV. In r²SCAN, a dopant whose valence differs from the replaced atom's began with a moment, and unless one is given lost it, or was lower without it. A hybrid's own relaxation, which wasn't run, might trap a carrier that this leaves free.", "site": "C site, beside 4 C", "point_group": "-43m", "keeps_the_site's_symmetry": true, "dopant's_move_ang": 0.0, "bonds_ang": ["C 1.764", "C 1.764", "C 1.764", "C 1.764"], "the_replaced_atom's_bonds_ang": ["C 1.541", "C 1.541", "C 1.541", "C 1.541"], "atoms_near_the_dopant_ang": ["Ge 0.000 0.000 0.000", "C -1.018 1.018 1.018", "C 1.018 -1.018 1.018", "C 1.018 1.018 -1.018", "C -1.018 -1.018 -1.018", "C 1.816 1.816 -0.018", "C 1.816 -0.018 1.816", "C 1.816 0.018 -1.816", "C 1.816 -1.816 0.018", "C -1.816 -1.816 -0.018", "C 0.018 -1.816 1.816", "C -1.816 -0.018 -1.816", "C 0.018 1.816 -1.816", "C -0.018 1.816 1.816", "C -1.816 0.018 1.816", "C -1.816 1.816 0.018", "C -0.018 -1.816 -1.816", "C -0.889 -0.889 2.678", "C 0.889 0.889 2.678", "C -0.889 2.678 -0.889", "C -2.678 0.889 -0.889", "C 0.889 2.678 0.889", "C -2.678 -0.889 0.889", "C 2.678 -0.889 -0.889", "C 0.889 -2.678 -0.889", "C 0.889 -0.889 -2.678", "C 2.678 0.889 0.889", "C -0.889 -2.678 0.889", "C -0.889 0.889 -2.678", "C 0.000 0.000 3.565", "C 0.000 3.566 0.000", "C -3.566 0.000 0.000", "C 3.566 0.000 0.000", "C 0.000 -3.566 0.000", "C 0.000 0.000 -3.566", "C -2.691 2.691 0.887", "C -2.691 0.887 2.691", "C -0.887 2.691 2.691", "C 2.690 -2.691 0.887", "C 2.690 0.887 -2.691", "C -0.887 -2.691 -2.691", "C 0.887 -2.691 2.691", "C 2.690 -0.887 2.691", "C 0.887 2.691 -2.691", "C -2.691 -0.887 -2.691", "C 2.690 2.691 -0.887", "C -2.691 -2.691 -0.887"]}, "lattice_strain": {"method": "r²SCAN in VASP 6.6.1 (our patched build): the doped cell's stress, less the undoped cell's and corrected for the plane waves' cutoff and the forces left on its atoms, over the host's stiffness. This is the strain that would free the cell, to first order, averaged over the dopant's orientations. It includes the free carriers' own effect. The bands below are at the undoped lattice, and the gap's further change is the undoped host's under this strain, in r²SCAN.", "known_error": "Against measured lattices, for 17 dopants in Si, Ge, diamond, GaAs, GaSb and two oxides, the median error in the strain over the dopants' density was 0.25 Å³, or 9%, with every sign right, which passed our check. In those oxides, Nb's in SrTiO₃ was 1% too large, and Sn's in In₂O₃ 37% too small. It has no layered host.", "mean_linear_strain_percent": 0.52, "linear_strain_over_the_dopants'_density_ang3": 3.76, "gap's_further_change_eV": -0.036}, "bands": {"method": "Each method is a self-consistent run in VASP 6.6.1 (our patched build) on the structure above, with a Gaussian smearing of 0.08 eV and no spin–orbit coupling. Our own script unfolds its orbitals by projecting them on the host's Bloch states. A doped cell's band edge is where most of the weight of the host's edge state has gone, so the dopant's own states may lie in the gap beyond it. Where the dopant splits degenerate states, an edge or valley is the mean of those that fold onto one k-point of the cell. Changes are from the same cell with no dopant, and an edge's own shift is against the mean potential at the cores of the host's atoms beyond the dopant's neighbours. A share on an atom is that of the weight within all the atoms' spheres. Carriers count as free where over half of their orbital (or 35%, if that gives a whole number of them) lies on the host's few states nearest the edge, or nearly all on its nearest dozen, and the edge itself holds some. Two filled orbitals that share one such state evenly count as one. The plane waves reach 430 eV, with the PAW files C_GW and Ge_d_GW. The array folds host states near the conduction edge onto each other, and the dopant's self-consistent potential mixes them. The scattering potential is the root-mean-square matrix element between those that first become nearly level, about 0.00 eV from the edge and 0.88 Å⁻¹ apart, times the cell's volume. Where a second band is nearly level at the same wavevector, the mean includes the element with it too, which may be zero by symmetry. In the Born approximation the rate of scattering between them goes as its square. It isn't a mobility, and says nothing of scattering between other states. It's left out where the dopant mixes them strongly with further levels.", "known_error": "For 11 isovalent dopants in tetrahedral hosts and In₂O₃, HSE06's change of gap, with the lattice free, always had the measured sign, and a median error of 0.02 eV, or 18% (15 to 34% in the meta-GGAs). It missed our check on the differences between one host's dopants. In our tests on F in ZnO and Al in Si, a cutoff of 620 eV with finer grids moved the meta-GGAs' change of gap, Fermi level and mass by at most 1%. For Al in 54 atoms of Si, a finer k-mesh moved HSE06's by 3%, 1% and under 1%. The array's shape matters. For 147 dopants in two shapes of cell, scaled to one concentration, r²SCAN's change of gap differed by a median of 0.012 eV (28% of it), and for one in ten by over 0.04 eV, or more than its own size.", "HSE06, a screened hybrid": {"k_mesh": "2×2×2, through Γ", "spin": "It was run without spin.", "outcome": "It gives no free carriers.", "undoped_gap_eV": 5.295, "gap_change_eV": -0.139, "conduction_edge": {"shift_eV": -0.013, "weight_kept_percent": 98, "on_the_dopant_percent": 2.2}, "valence_edge": {"shift_eV": 0.126, "weight_kept_percent": 91, "on_the_dopant_percent": 4.2}, "gap_between_the_cell's_filled_and_empty_bands_at_the_k_points_run_eV": 5.137, "conduction_band_at_the_level_that_one_electron_for_each_dopant_would_reach": {"slope_over_the_undoped_band's": 1.0, "at_each_pair_of_k_points": [1.0, 1.0], "with_only_the_seven_nearest_put_down_to_the_array": 0.99, "with_the_array's_own_slowing": 0.97, "weight_kept_percent": 90, "on_the_dopant_percent": 1.6, "mostly_in_its_shell": "p", "on_the_replaced_atom_when_undoped_percent": 0.8}, "scattering_potential_for_electrons_eV_ang3": 14.0}, "r²SCAN, a meta-GGA": {"k_mesh": "6×6×6, through Γ", "spin": "It was run without spin.", "outcome": "It gives no free carriers.", "undoped_gap_eV": 4.33, "gap_change_eV": -0.133, "conduction_edge": {"shift_eV": -0.007, "weight_kept_percent": 98, "on_the_dopant_percent": 2.2}, "valence_edge": {"shift_eV": 0.126, "weight_kept_percent": 91, "on_the_dopant_percent": 4.1}, "gap_between_the_cell's_filled_and_empty_bands_at_the_k_points_run_eV": 4.184, "conduction_band_at_the_level_that_one_electron_for_each_dopant_would_reach": {"slope_over_the_undoped_band's": 1.0, "at_each_pair_of_k_points": [1.0, 1.0], "with_only_the_seven_nearest_put_down_to_the_array": 0.99, "with_the_array's_own_slowing": 0.96, "weight_kept_percent": 93, "on_the_dopant_percent": 1.3, "mostly_in_its_shell": "p", "on_the_replaced_atom_when_undoped_percent": 0.8}, "scattering_potential_for_electrons_eV_ang3": 11.0}, "TASK, a meta-GGA made for band gaps": {"k_mesh": "6×6×6, through Γ", "spin": "It was run without spin.", "outcome": "It gives no free carriers.", "undoped_gap_eV": 4.302, "gap_change_eV": -0.124, "conduction_edge": {"shift_eV": -0.001, "weight_kept_percent": 98, "on_the_dopant_percent": 2.1}, "valence_edge": {"shift_eV": 0.123, "weight_kept_percent": 93, "on_the_dopant_percent": 3.6}, "gap_between_the_cell's_filled_and_empty_bands_at_the_k_points_run_eV": 4.169, "conduction_band_at_the_level_that_one_electron_for_each_dopant_would_reach": {"slope_over_the_undoped_band's": 1.0, "at_each_pair_of_k_points": [1.01, 1.0], "with_only_the_seven_nearest_put_down_to_the_array": 0.99, "with_the_array's_own_slowing": 0.96, "weight_kept_percent": 94, "on_the_dopant_percent": 1.2, "mostly_in_its_shell": "p", "on_the_replaced_atom_when_undoped_percent": 0.8}, "scattering_potential_for_electrons_eV_ang3": 11.0}, "LAK, a meta-GGA made for gaps and bonding": {"k_mesh": "6×6×6, through Γ", "spin": "It was run without spin.", "outcome": "It gives no free carriers.", "undoped_gap_eV": 4.749, "gap_change_eV": -0.148, "conduction_edge": {"shift_eV": -0.008, "weight_kept_percent": 98, "on_the_dopant_percent": 2.2}, "valence_edge": {"shift_eV": 0.14, "weight_kept_percent": 90, "on_the_dopant_percent": 4.5, "split_between": [{"shift_eV": -1.07, "weight_percent": 8}, {"shift_eV": 0.14, "weight_percent": 90}]}, "gap_between_the_cell's_filled_and_empty_bands_at_the_k_points_run_eV": 4.592, "conduction_band_at_the_level_that_one_electron_for_each_dopant_would_reach": {"slope_over_the_undoped_band's": 1.0, "at_each_pair_of_k_points": [1.01, 1.0], "with_only_the_seven_nearest_put_down_to_the_array": 0.99, "with_the_array's_own_slowing": 0.96, "weight_kept_percent": 93, "on_the_dopant_percent": 1.2, "mostly_in_its_shell": "p", "on_the_replaced_atom_when_undoped_percent": 0.8}, "scattering_potential_for_electrons_eV_ang3": 12.0}, "agreement": "The methods agree on the number of free carriers. At the undoped lattice the gap narrows in HSE06, r²SCAN, TASK and LAK."}, "run_times": ["PBEsol relaxation of a doped cell in VASP, 6 runs (64 atoms): 73 to 223 s each on 8 vCPUs (AMD EPYC, Intel Xeon).", "r²SCAN relaxation of a doped cell in VASP (64 atoms): 256 s on 8 vCPUs (AMD EPYC).", "r²SCAN relaxation of a doped cell in VASP (64 atoms): 619 s on 32 vCPUs (AMD EPYC).", "r²SCAN relaxation of a doped cell in VASP (128 atoms): 714 s on 16 vCPUs (AMD EPYC).", "r²SCAN stress of the doped cell in VASP (128 atoms): 1,099 s on 32 vCPUs (AMD EPYC).", "r²SCAN stress of the undoped cell in VASP (128 atoms): 1,058 s on 32 vCPUs (Intel Xeon).", "r²SCAN bands of the doped cell in VASP (128 atoms): 947 s on 32 vCPUs (Intel Xeon).", "r²SCAN bands of the undoped cell in VASP (128 atoms): 765 s on 32 vCPUs (AMD EPYC).", "TASK bands of the doped cell in VASP (128 atoms): 620 s on 32 vCPUs (AMD EPYC).", "TASK bands of the undoped cell in VASP (128 atoms): 752 s on 32 vCPUs (AMD EPYC).", "LAK bands of the doped cell in VASP (128 atoms): 550 s on 32 vCPUs (AMD EPYC).", "LAK bands of the undoped cell in VASP (128 atoms): 535 s on 32 vCPUs (AMD EPYC).", "HSE06 bands of the doped cell in VASP (128 atoms): 3,715 s on 32 vCPUs (AMD EPYC).", "HSE06 bands of the undoped cell in VASP (128 atoms): 3,435 s on 32 vCPUs (AMD EPYC)."]}